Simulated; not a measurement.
{"formula": "La3PtSn3", "space_group": "C2/m", "property": "relaxed structure and formation energy", "method": {"name": "r²SCAN", "program": "dft", "known_error": "On alloys and other crystals with few anions or none in our tests, it missed measured formation enthalpies by 0.05 eV per atom and volumes by 1.5% on average. Its competing phases and elements may have used any of our builds. Put on one zero, their energies agreed within 0.13 meV per atom in nine of ten, but about one magnetic run in fifty ended in another state."}, "notes": ["A learned potential took the relaxation's first steps, and DFT finished it. No distortion of lower symmetry was looked for, except any that an order of spins or orbitals brings, so the crystal may be unstable against one.", "The values with spin–orbit coupling rest on a further run, with no atom moved and the spins started along c. All the others leave it out.", "The hull is built from a list of measured and predicted phases of these elements, in the same method. Most of those were relaxed by a learned potential and then loosely by DFT, which in a few left the potential's cell as it was.", "In our tests the cohesive energies of 22 transition metals missed by 0.4 eV per atom on average, and a compound carries its elements' errors in proportion.", "The states at the Fermi level are averaged over about 0.1 eV.", "A label such as La1 counts that element's sites, in the structure's order.", "The formation energy is relative to double hcp La, fcc Pt and grey Sn.", "Our list of phases has no other structure of this formula, so none was compared.", "r²SCAN puts grey tin, the reference for Sn, about 0.1 eV per atom too far below white tin, the metal (against the real difference in Mehl et al., arXiv:2010.07168). So a metal's formation energy can be about 0.1 eV too high for each Sn atom, as our fit to measured intermetallics also finds, with a wide scatter. That changes its energy above the hull only where elemental Sn is a competing phase.", "r²SCAN can give a metal moments that are too large, or that the real one lacks, and can choose the wrong order."], "caution": "Some of these results are doubtful; see the notes after them.", "structure": {"cell": {"a": 11.638, "b": 4.731, "c": 15.678, "beta": 110.66}, "sites": [["La", "4i", 0.0306, 0, 0.3842], ["La", "4i", 0.1, 0, 0.9234], ["La", "4i", 0.2468, 0, 0.2401], ["Pt", "4i", 0.2439, 0, 0.6144], ["Sn", "4i", 0.3513, 0, 0.4673], ["Sn", "4i", 0.3796, 0, 0.9221], ["Sn", "4i", 0.4628, 0, 0.7629]], "relaxed_in": "r²SCAN", "before_relaxation": {"source": "a calculated one from the Alexandria database", "space_group": "C2/m", "cell": {"a": 11.654, "b": 4.719, "c": 15.666, "beta": 110.32}, "sites": [["La", "4i", 0.0281, 0, 0.3825], ["La", "4i", 0.0982, 0, 0.9224], ["La", "4i", 0.2454, 0, 0.2391], ["Pt", "4i", 0.2476, 0, 0.6157], ["Sn", "4i", 0.3518, 0, 0.4669], ["Sn", "4i", 0.3765, 0, 0.9233], ["Sn", "4i", 0.4658, 0, 0.7647]]}}, "values": {"formation_energy_eV_per_atom": -1.004, "energy_above_hull_meV_per_atom": 19, "cohesive_energy_eV_per_atom": 4.9, "band_gap_eV": 0.0, "states_at_fermi_level_per_eV_per_atom": 0.52, "unenhanced_sommerfeld_coefficient_mJ_per_K2_per_mol_of_atoms": 1.22, "density_g_per_cm3": 7.96, "volume_Å3_per_atom": 28.85, "magnetic_order": "ferromagnetic", "kind_of_order_is_decided_in_this_method": false, "net_moment_μB_per_formula_unit": 0.79, "formation_energy_with_spin_orbit_eV_per_atom": -1.0, "band_gap_with_spin_orbit_eV": 0.0, "states_at_fermi_level_with_spin_orbit_per_eV_per_atom": 0.53, "dimensions_of_bonding": 3, "is_polar": false, "nearest_neighbours_Å": {"Pt–Sn": 2.73, "Sn–Sn": 2.98, "La–Pt": 3.2, "La–Sn": 3.26}, "neighbours": {"La1": "4 Pt (1 at 3.20, 2 at 3.53 and 1 at 3.59 Å), 7 Sn at 3.26 to 3.68 Å and 4 La (1 at 3.93, 1 at 3.94 and 2 at 4.04 Å)", "La2": "7 Sn at 3.26 to 3.48 Å and 2 La at 3.89 and 3.95 Å", "La3": "2 Pt at 3.26 Å, 6 Sn (1 at 3.33, 2 at 3.39 and 3 at 3.40 Å) and 4 La (1 at 3.93, 1 at 3.95 and 2 at 4.04 Å)", "Pt": "4 Sn (2 at 2.73, 1 at 2.78 and 1 at 2.99 Å) and 6 La at 3.20 to 3.59 Å", "Sn1": "3 Pt (2 at 2.73 and 1 at 2.99 Å), 1 Sn at 3.25 Å and 6 La at 3.26 to 3.68 Å", "Sn2": "2 Sn at 2.98 and 3.00 Å and 7 La at 3.26 to 3.48 Å", "Sn3": "1 Pt at 2.78 Å, 1 Sn at 2.98 Å and 7 La at 3.32 to 3.41 Å"}, "lowest_mixture_of_other_formulas": [{"formula": "LaSn", "space_group": "Cmcm", "share_of_atoms": 0.571, "formation_energy_eV_per_atom": -0.919, "structure_is_from": "the Materials Project"}, {"formula": "LaPtSn", "space_group": "P-62m", "share_of_atoms": 0.429, "formation_energy_eV_per_atom": -1.159, "structure_is_from": "the Materials Project"}], "energy_above_that_mixture_meV_per_atom": 19}, "notes_on_the_results": {"notes": ["The relaxed crystal is itself among the listed phases, one from Alexandria.", "The magnetic order is undecided, since the lowest states are too close to rank with confidence."]}, "run_times": {"relaxation_and_ground_state": ["The learned potential PET-MAD, first guess at the structure, which DFT may not use (14 atoms): 13 s on 4 vCPUs (AMD EPYC).", "r²SCAN single point, 10 runs: from 24 s (14 atoms, 108 k-points, light settings) to 6.0 min (28 atoms, 60 k-points, spin-polarised, light settings) on 4 vCPUs, summing to 28 min.", "r²SCAN single point, 10 runs (spin-polarised): from 22 s (14 atoms, 120 k-points, light settings) to 85 s (28 atoms, 150 k-points) on 16 vCPUs (AMD EPYC), summing to 10 min.", "r²SCAN relaxation (14 atoms, 120 k-points, spin-polarised, 7 steps): 7 s on one H100 GPU.", "r²SCAN single point with band energies (14 atoms, 300 k-points, bands at 178 k-points, spin-polarised): 99 s on 16 vCPUs (AMD EPYC).", "r²SCAN single point with density of states (14 atoms, 54 k-points, 432-point k-mesh for the density of states, spin-polarised): 4 s on one H100 GPU.", "r²SCAN+SOC single point with density of states (14 atoms, 54 k-points, 432-point k-mesh for the density of states): 2.3 min on 16 vCPUs (AMD EPYC).", "Together these used 5.6 vCPU-hours and 11 s of an H100."]}}